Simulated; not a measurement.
{"formula": "CrPS4", "space_group": "P-1", "property": "lattice thermal conductivity", "of": {"temperature_K": 600}, "method": {"name": "the phonons' Boltzmann equation with three-phonon, four-phonon and isotope scattering but none by spins, and wave-like tunnelling between branches, on forces from r²SCAN+rVV10", "program": "The DFT code, phono3py 4.13 and FourPhonon 1.3, with our own scripts for the force constants", "known_error": "In our test of r²SCAN+rVV10 near 300 K on 14 crystals of layers or chains, and none of molecules, it was typically a factor of 1.4 from the measured value, and mostly too high. None of those was a metal or a magnet, or held hydrogen."}, "notes": ["The crystal is taken as perfectly ordered, and any mixing of its elements on one kind of site, as in a solid solution, would usually lower the conductivity, and greatly if their masses differ widely.", "The conductivity is a mean over directions, for the perfect lattice as it is at 0 K, whether or not that survives to this temperature.", "The force constants were fitted to the forces in 70 randomly displaced supercells, with Born charges found by perturbation theory with PBEsol+U, on the crystal as relaxed in that, with a U of 2.8 eV on Cr.", "Across weak bonds the value is the least sure: in three layered crystals, other random supercells moved it by 11 to 24%, and the ratio of the best direction to the worst by up to 37%.", "The forces are those of the antiferromagnetic state that was calculated, at 0 K. Heat that the spins carry is left out, and so is their scattering of phonons. That scattering would lower the lattice's part, above all where the spins are disordered. In our test at 300 K, MnF₂, MnO and MnTe, and NiO and Fe₂O₃ with a U, came out at 0.7 to 1.4 times their measured conductivities, but Cr₂O₃ at 3.4 times.", "The strongest bonds set the cubic forces' share, which says little of a loosely held atom.", "The carriers' medians are weighted by the heat that each mode carries, and that of the free path needn't be the product of the other two. These medians follow whichever modes still carry the heat, so more scattering can raise them.", "The carriers' speed along a direction is only its part that way, and the figures that name no direction are of the mean.", "Branches are counted from the lowest at each wavevector.", "The phonons' mesh has 729 wavevectors, and a listed mode's share of the heat is that of all its equivalent wavevectors together. The modes nearest Γ also stand for the longer waves that the mesh misses, so their shares, and those of the lowest frequencies, depend on the mesh. The four-phonon rates are sampled at random, so the lifetime and share of a mode that is scattered mostly that way can be far off.", "Tunnelling between branches is in the conductivity, and is left out of the shares of the heat and of the medians.", "An element's sites are numbered in the order in which the structure lists them.", "The heat capacity and the diffusivity too are the vibrations' alone.", "Wavevectors q are in the reciprocal axes of the conventional cell.", "The remaining notes are on the crystal's structure and ground state.", "Without a U, the gap in r²SCAN+rVV10 of a compound with moments on an open d shell can be several times too narrow.", "r²SCAN+rVV10 can choose the wrong magnetic order, or give one to a crystal that really has none."], "structure": {"cell": {"a": 5.846, "b": 6.639, "c": 6.848, "alpha": 85.11, "beta": 80.77, "gamma": 89.89}, "sites": [["Cr", "2i", 0.2273, 0.3811, 0.1218], ["P", "2i", 0.2915, 0.7191, 0.7781], ["S", "2i", 0.0601, 0.7358, 0.5916], ["S", "2i", 0.0755, 0.7237, 0.0529], ["S", "2i", 0.4375, 0.0917, 0.247], ["S", "2i", 0.4524, 0.4377, 0.7838]], "relaxed_in": "r²SCAN+rVV10", "starting_structure": "a calculated one from the Alexandria database"}, "values": {"conductivity_W_per_m_K": 3.4, "conductivity_by_axis_W_per_m_K": {"a": 8.7, "b": 0.73, "c": 0.91}, "principal_conductivities_W_per_m_K": [0.56, 0.93, 8.7], "isotopically_pure_conductivity_W_per_m_K": 3.4, "conductivity_in_100_nm_grains_W_per_m_K": 2.7, "conductivity_by_axis_within_one_100_nm_grain_W_per_m_K": {"a": 6.8, "b": 0.59, "c": 0.74}, "frequency_below_which_heat_is_carried_in_100_nm_grains_cm-1": {"50%": 63, "90%": 204}, "percent_of_heat_by_the_lowest_three_branches_in_100_nm_grains": 57, "lattice_thermal_diffusivity_mm2_per_s": 1.9, "isochoric_heat_capacity_MJ_per_m3_K": 1.81, "heat_carriers": {"median_free_path_nm": 17, "median_speed_km_per_s": 2.9, "median_lifetime_ps": 5.4, "percent_of_heat_capacity_that_carries_half_the_heat": 1.7}, "heat_carriers_along_the_best_direction": {"median_speed_km_per_s": 3.2, "median_lifetime_ps": 4.7, "percent_of_heat_capacity_that_carries_half_the_heat": 1.3}, "heat_carriers_along_the_worst_direction": {"median_speed_km_per_s": 1.1, "median_lifetime_ps": 7.4, "percent_of_heat_capacity_that_carries_half_the_heat": 0.54}, "frequency_below_which_heat_is_carried_cm-1": {"50%": 53, "90%": 198}, "percent_of_heat_by_frequency_cm-1": {"0 to 50": 40, "50 to 75": 22, "75 to 100": 12, "100 to 125": 3, "125 to 150": 3, "150 to 175": 6, "175 to 200": 4, "200 to 225": 2, "225 to 250": 3, "over 250": 3}, "percent_of_heat_by_branch": {"1": 11, "2": 15, "3": 37, "4": 8, "5": 2, "6": 3, "7 to 36": 23}, "modes_that_carry_the_most_heat": [{"branch": 3, "at": "q = (1/9, 0, 0)", "equivalent_wavevectors": 2, "frequency_cm-1": 45, "speed_km_per_s": 6.8, "lifetime_ps": 21, "percent_of_heat": 2.9}, {"branch": 3, "at": "q = (1/9, 0, 1/9)", "equivalent_wavevectors": 2, "frequency_cm-1": 44, "speed_km_per_s": 6.6, "lifetime_ps": 16, "percent_of_heat": 1.8}, {"branch": 3, "at": "q = (1/9, 1/9, 0)", "equivalent_wavevectors": 2, "frequency_cm-1": 47, "speed_km_per_s": 6.6, "lifetime_ps": 16, "percent_of_heat": 1.6}, {"branch": 3, "at": "q = (1/9, 0, −1/9)", "equivalent_wavevectors": 2, "frequency_cm-1": 48, "speed_km_per_s": 6.5, "lifetime_ps": 18, "percent_of_heat": 1.6}, {"branch": 3, "at": "q = (1/9, 1/9, 1/9)", "equivalent_wavevectors": 2, "frequency_cm-1": 45, "speed_km_per_s": 6.7, "lifetime_ps": 15, "percent_of_heat": 1.5}, {"branch": 3, "at": "q = (1/9, −1/9, 0)", "equivalent_wavevectors": 2, "frequency_cm-1": 45, "speed_km_per_s": 6.5, "lifetime_ps": 15, "percent_of_heat": 1.4}, {"branch": 3, "at": "q = (−1/9, 1/9, 1/9)", "equivalent_wavevectors": 2, "frequency_cm-1": 47, "speed_km_per_s": 6.5, "lifetime_ps": 17, "percent_of_heat": 1.4}, {"branch": 3, "at": "q = (1/9, −1/9, 1/9)", "equivalent_wavevectors": 2, "frequency_cm-1": 46, "speed_km_per_s": 6.0, "lifetime_ps": 13, "percent_of_heat": 0.9}], "heat_capacity_weighted_anharmonic_linewidth_percent_of_frequency": 2.1, "cubic_forces_at_classical_thermal_displacements_percent_of_harmonic": 22, "four_phonon_percent_of_heat_carrying_phonons_scattering": 17, "tunnelling_percent_of_conductivity": 5}, "ground_state": {"method": "r²SCAN+rVV10", "program": "dft", "energy_above_hull_meV_per_atom": 48, "magnetic_order": "antiferromagnetic"}, "notes_on_the_results": {"notes": ["The direction of the lowest principal value lies 43° from b.", "The conductivity would be 25% higher without four-phonon scattering, and 4% lower in the relaxation-time approximation.", "Our own correction for the longest sound waves, which phono3py's mesh samples poorly, gives 8% of the conductivity.", "The grains' walls are taken to scatter every phonon. The conductivity in grains includes 0.17 W/(m K) of tunnelling, which was calculated again with the walls' scattering added to the modes' widths. The values by axis within one grain include tunnelling.", "Tunnelling isn't calculated again for the mean values without four-phonon scattering and with one isotope of each element, but is held at 0.17 W/(m K).", "By the fitted force constants, the lowest optical mode at Γ is 71 cm⁻¹, with 74% of its kinetic energy on S (28% on S1 and 25% on S3), 13% on Cr and 13% on P; and the lowest mode of the waves that double the cell, at q = (0, 1/2, 1/2), is 28 cm⁻¹, moving the atoms mostly along a, with 60% of its kinetic energy on S (16% on S4 and 15% on S1), 25% on Cr and 15% on P. Under 40 cm⁻¹ the fit can be off by tens of cm⁻¹, and can hide a weak instability. A mode can be low because its atoms are heavy, so these shares needn't show which atom is held most loosely.", "A separate calculation of its harmonic spectrum, by frozen waves, found no imaginary mode at its own wavevectors.", "The remaining notes are on the crystal's structure and ground state.", "The crystal lies 48 meV per atom above another structure of this formula, in space group C2/m."]}, "run_times": {"this_property": ["Drawing of randomly displaced supercells: 2 s on 4 vCPUs (Intel Xeon).", "r²SCAN+rVV10 single point, 74 runs (spin-polarised): from 15 s (72 atoms, 3 k-points) to 93 s (120 atoms, 2×2×2 k-mesh) on 16 vCPUs (AMD EPYC), summing to 53 min.", "PBEsol+U single point (24 atoms, 24 k-points, spin-polarised): 8 s on 16 vCPUs (AMD EPYC).", "PBEsol+U relaxation, 2 runs (24 atoms, spin-polarised): 22 s (80 k-points, 2 steps) and 25 s (24 k-points, 10 steps) on 16 vCPUs (AMD EPYC).", "PBEsol+U single point with band energies, 3 runs (24 atoms, 80 k-points, spin-polarised): from 21 s (bands at 15 k-points) to 38 s (bands at 104 k-points) on 16 vCPUs (AMD EPYC), summing to 87 s.", "PBEsol+U DFPT permittivity and Born charges with their ground state (24 atoms, 50 k-points, further k-points of its own for the field's response, spin-polarised): 81 s on 16 vCPUs (AMD EPYC).", "phono3py and FourPhonon, phonon Boltzmann transport with three-phonon scattering and randomly sampled four-phonon processes, after a fit of force constants to given forces (12 atoms, 729 three-phonon q-points): 8.1 min on 16 vCPUs (AMD EPYC).", "Together these used 17 vCPU-hours."]}}